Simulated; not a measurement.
{"formula": "AgGaSiS4", "space_group": "I-4", "property": "point defect", "of": {"defect": "F on S's site"}, "method": {"name": "HSE06 supercell at one k-point, with the atoms held where r²SCAN left them after a search in PBEsol, and corrected for its size", "program": "VASP 6.6.1, with our DFT code for the band gap and the permittivities, and pydefect 0.10.1 for the correction"}, "notes": ["Charges from +1 to −1 were calculated, in a supercell of 56 atoms whose images lie 11.5 Å apart. There, at one mean-value k-point, away from Γ, VASP relaxed eleven defect structures with PBEsol, and then, with r²SCAN, the best at each charge that the defect held. A relaxation stops, often at its first step in the second functional, once it is predicted to gain under 4 meV more in the first or 8 meV in the second, and that gain is counted. One that runs out of steps may have up to 50 meV left. The size correction (after Kumagai and Oba) uses a static permittivity of 8.1 to 8.2 by axis.", "Only the nearest neighbours are listed, so longer bonds may be left out.", "The remaining notes are on the crystal's structure and ground state.", "r²SCAN puts Cu's and Ag's filled d levels too high, so such a compound's gap is typically 0.6 to 1.1 eV too narrow, and can close."], "caution": "Some of these results are doubtful; see the notes after them.", "structure": {"cell": {"a": 5.735, "c": 9.425}, "sites": [["Ag", "2a", 0, 0, 0], ["Ga", "2b", 0, 0, 0.5], ["Si", "2c", 0, 0.5, 0.25], ["S", "8g", 0.2093, 0.253, 0.3617]], "relaxed_in": "r²SCAN", "starting_structure": "a calculated one from the Alexandria database"}, "values": {"host_band_gap_eV": 3.56, "stable_charges": [1, 0, -1], "transition_levels": [{"charges": "+1/0", "above_valence_band_eV": 2.2, "below_conduction_band_eV": 1.36}, {"charges": "0/-1", "above_valence_band_eV": 2.34, "below_conduction_band_eV": 1.22}]}, "ground_state": {"method": "r²SCAN", "program": "our DFT code", "energy_above_hull_meV_per_atom": 0, "magnetic_order": "none"}, "notes_on_the_results": {"notes": ["VASP then ran HSE06 on three of the defect's structures and on the perfect cell, with the atoms held. Those are the states that were stable in r²SCAN or might become so, and the hybrid hasn't tested any other charge. The valence-band top is the perfect cell's highest level, moved by r²SCAN's step from its k-point to the true top, and the gap of 3.6 eV is HSE06's by our DFT code.", "As the Fermi level rises through the gap, the defect's charge goes from +1 to 0, then −1. (+1/0) lies 2.20 eV above the valence-band top and 1.36 eV below the conduction-band bottom. (0/−1) lies 2.34 eV above the valence-band top and 1.22 eV below the conduction-band bottom.", "Counting from the valence-band top, the study from r²SCAN's energies, in the same gap, has (+1/0) at 2.10 eV; (0/−1) at 2.32 eV.", "At a charge of +1, it has 1 Si at 1.65 Å, where S had 1 Si at 2.13 Å, 1 Ga at 2.29 Å and 1 Ag at 2.55 Å (of which 1 Ag is now 3.49 Å away and 1 Ga is now 2.69 Å away), and lies 0.8 Å off the site. At a charge of 0, with one unpaired electron and 56% of the atoms' spin on one Ga, it has 1 Si at 1.61 Å, where S had 1 Si at 2.13 Å, 1 Ga at 2.29 Å and 1 Ag at 2.55 Å (of which 1 Ag is now 2.90 Å away and 1 Ga is now 2.78 Å away), and lies 0.8 Å off the site. At a charge of −1, it has 1 Si at 1.61 Å, where S had 1 Si at 2.13 Å, 1 Ga at 2.29 Å and 1 Ag at 2.55 Å (of which 1 Ag is now 2.78 Å away and 1 Ga is now 2.68 Å away), and lies 1.1 Å off the site, and one Ga atom has moved 0.8 Å towards the defect's site.", "The charge 0 is stable by only 0.07 eV, which is within this method's error, so it may not be stable at all. HSE06 often makes so wide a gap too narrow, by a few tenths of an eV or, in the widest, by over 2 eV, so levels may lie further from one edge or both than is given, and one just inside the true gap may be missed."], "on_the_method": {"known_error": "Twenty donors' levels were 0.13 eV from measured ones on average, but the eight deeper than 0.1 eV were 0.3 off and the worst 1.2."}}, "run_times": {"this_property": ["Our DFT code, r²SCAN single point (7 atoms, 4×4×4 k-mesh): 6 s on 4 vCPUs (AMD EPYC).", "Our DFT code, HSE06 single point with band energies (7 atoms, 4×4×4 k-mesh, bands at 3 k-points): 27 s on 16 vCPUs (AMD EPYC).", "Our DFT code, r²SCAN single point with band energies (7 atoms, 5×5×5 k-mesh, bands at 4 k-points): 7 s on 4 vCPUs (AMD EPYC).", "Our DFT code, r²SCAN DFPT Γ-point phonons, permittivity and Born charges with their ground state (7 atoms, 4×4×4 k-mesh, further k-points of its own for the field's response): 15 s on 16 vCPUs (AMD EPYC).", "pydefect, finite-size charge corrections, 12 runs: 2 to 3 s each on 4 vCPUs (Intel Xeon), summing to 26 s.", "Its runs, timed or not, include those on the perfect crystal, and the semilocal search for the defect's structures."]}}